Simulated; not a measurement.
{"material": "Pm-3m PrMg(100) on Fm-3m Cu(100)", "family": "joints between two conductors", "design": {"substrate": "Cu", "film": "PrMg", "fit": 1}, "method": "One abrupt interface between two stoichiometric slabs in vacuum, at 0 K, with the film strained to the substrate. Indices are on the axes of each space group's standard setting. Each crystal was relaxed beforehand in r²SCAN+rVV10 in VASP. The learned potential PET-MAD ranked its faces and endings, and with D3 chose the arrangement, and but for magnetic metals and some other magnets set the film's thinning and inner displacements and each slab's far face, which DFT holds as they are. r²SCAN+rVV10 in our DFT code (PAW, 480 eV, dipole correction) relaxed up to 6 Å on each side of the interface, and the same atoms of each slab alone, for up to three pairs of endings. The values are those of the pair with the highest work of separation less the cost of its two cuts, which is the potential's less what the bare slabs gain in DFT.", "check_against_measurements": {"summary": "The works were compared with published values for 30 pairs. The 6 pairs of solid elements, whose values rest on estimated surface energies, were 0.27 J/m² off (root mean square), but the 24 of a metal on a carbide, nitride or boride, mostly measured as liquid drops and then raised by 28% (the median by which the solid metals' calculated surface energies exceed their liquids' measured surface tensions), were 1.3 J/m² too high on average, and their differences hardly beat predicting none (1.15 against 1.26 J/m²). The work functions of 41 faces, nearly all of elements, were 0.31 eV off, and 0.11 eV too low on average. Works between other compounds, and the distance, are unchecked. About a fifth of the library was added after this comparison: most of its magnets, ordered alloys and semimetals, every crystal of over 24 atoms, and those with Pr, Nd or a noble gas.", "properties": {"work of separation": {"bar": "missed, with an error in a change of 1.18 J/m², against a bar of 0.45 and 1.44 for predicting no change", "least_change_taken_as_resolved": "1.45 J/m²"}, "contact potential": {"bar": "missed, with an error in a change of 0.41 eV, against a bar of 0.30 and 0.82 for predicting no change", "least_change_taken_as_resolved": "0.45 eV"}}}, "warnings": ["The 4f electrons of Pr are held in the core, as for a trivalent atom, by pslibrary's PAW files with an added f projector that was set by agreement with VASP.", "Nothing tests how far the two crystals would react in time, or whether this interface could be grown. Other faces, endings or oxygen contents can give very different values."], "substrate": {"formula": "Cu", "space_group": "Fm-3m", "lattice_lengths_A": [3.569, 3.569, 3.569], "face": "(100)", "cells_in_the_ending": 1, "outer_planes_before_relaxing": "Cu, Cu at 1.8 Å", "bare_work_function_eV": 4.6}, "film": {"formula": "PrMg", "space_group": "Pm-3m", "lattice_lengths_A": [3.909, 3.909, 3.909], "face": "(100)", "cells_in_the_ending": 1, "outer_planes_before_relaxing": "Pr, Mg at 2.0 Å", "on_the_relaxed_bare_face": "each element's outermost atom lies at a depth of 0.0 Å for Pr and 1.8 Å for Mg", "note": "The lattice lengths are the unstrained crystal's, and the bare levels the strained film's.", "bare_work_function_eV": 2.61}, "fit": "2 cells of PrMg(100) on 5 of Cu(100), with [01-1] along [01-3], in 31.9 Å² and 47 atoms; the film is strained by +2.1% and +2.1% in the plane and −3.9% along its normal", "values": {"work_of_separation_J_per_m2": 2.33, "shortest_distance_across_A": 2.78, "contact_potential_eV": -1.99}, "standard_errors": {"work_of_separation_J_per_m2": 0.12, "contact_potential_eV": 0.48, "shortest_distance_across_A": 0.17}, "definitions": {"work_of_separation_J_per_m2": "The energy to part the interface into two relaxed slabs, with the film still strained.", "shortest_distance_across_A": "The shortest distance between an atom of the substrate and one of the film.", "contact_potential_eV": "The film's work function less the substrate's, on the bare faces that join.", "standard_errors": "Rough allowances for tied endings, a field in a slab, charge in r²SCAN's bands or a semimetal's gap on the k-mesh. They aren't statistical, and leave out the method's own error."}, "search": ["the learned potential PET-MAD, with D3's dispersion, relaxed 32 placings of 2 pairs of endings, and has a work of separation of 2.39 J/m² for this one", "PrMg ends, before relaxing and in one cell of its face, in Pr, Mg at 2.0 Å", "the potential has no spin, and was given La in place of Pr"], "other_endings": ["in the same DFT with PrMg ending in Mg, Pr at 2.0 Å, which ranks 0.24 J/m² behind: contact potential −1.04 eV and work of separation 2.09 J/m², with a bare work function of 3.56 eV for PrMg and Mg–Cu nearest across (its joined cell's furthest atom, of Mg, moved 0.77 Å; less sure, for a slab that may have changed form)", "another pair of endings ties with the first, in this ranking or in the potential's alone, so its values could have come first"], "bonding": "shortest distance across 2.78 Å (Pr–Cu, the film's atom first); contacts within 1.17 times their covalent radii and 0.7 Å of both atoms' shortest: Pr–Cu 15.7 per nm² at 2.78–3.45 Å", "structure": {"cell_A": [[2.524, 5.048, 0.0], [-5.048, 2.524, 0.0], [0.0, 0.0, 35.84]], "symbols": "Cu Cu Cu Cu Cu Cu Cu Cu Cu Cu Cu Cu Cu Cu Cu Cu Cu Cu Cu Cu Cu Cu Cu Cu Cu Cu Cu Cu Cu Cu Cu Cu Cu Cu Cu Mg Pr Mg Pr Mg Pr Mg Pr Mg Pr Mg Pr", "substrate_atoms": 35, "positions_from_the_learned_potential_A": [[-2.52, 2.52, 6.55], [-1.26, 3.78, 8.27], [-2.52, 2.52, 10.05], [-1.26, 3.79, 11.8], [-2.52, 2.52, 13.55], [-1.22, 3.78, 15.34], [-2.61, 2.5, 17.02], [-2.52, 5.05, 6.55], [-1.26, 6.31, 8.27], [-2.52, 5.05, 10.05], [-1.26, 6.31, 11.8], [-2.52, 5.05, 13.55], [-1.27, 6.27, 15.32], [-2.5, 4.97, 17.04], [-2.52, 7.57, 6.55], [-3.79, 3.78, 8.27], [-5.05, 2.52, 10.05], [-3.79, 3.79, 11.8], [2.52, 5.05, 13.55], [-3.78, 3.79, 15.25], [-0.03, 0.08, 17.01], [0.0, 2.52, 6.55], [1.26, 3.78, 8.27], [0.0, 2.52, 10.05], [1.26, 3.79, 11.8], [0.0, 2.53, 13.55], [1.27, 3.82, 15.32], [0.09, 2.55, 17.04], [0.0, 5.05, 6.55], [-1.26, 1.26, 8.27], [0.0, 5.05, 10.05], [-1.26, 1.26, 11.8], [-0.0, 5.05, 13.55], [-1.3, 1.27, 15.32], [0.0, 5.06, 17.38], [-3.78, 3.88, 29.29], [-1.26, 2.62, 27.33], [-3.79, 3.88, 25.37], [-1.27, 2.62, 23.45], [-3.8, 3.87, 21.54], [-1.27, 2.63, 19.48], [0.0, 5.14, 29.29], [-2.53, 6.41, 27.33], [-0.0, 5.14, 25.37], [-2.53, 6.4, 23.44], [0.01, 5.14, 21.49], [-2.53, 6.39, 19.48]], "relaxed_positions_A": [[-2.52, 2.52, 6.55], [-1.26, 3.78, 8.27], [-2.52, 2.52, 10.05], [-1.26, 3.79, 11.8], [-2.52, 2.52, 13.59], [-1.23, 3.78, 15.38], [-2.59, 2.51, 17.07], [-2.52, 5.05, 6.55], [-1.26, 6.31, 8.27], [-2.52, 5.05, 10.05], [-1.26, 6.31, 11.8], [-2.52, 5.05, 13.59], [-1.27, 6.27, 15.38], [-2.52, 4.99, 17.1], [-2.52, 7.57, 6.55], [-3.79, 3.78, 8.27], [-5.05, 2.52, 10.05], [-3.79, 3.79, 11.8], [2.52, 5.05, 13.59], [-3.78, 3.79, 15.3], [-0.01, 0.06, 17.05], [0.0, 2.52, 6.55], [1.26, 3.78, 8.27], [0.0, 2.52, 10.05], [1.26, 3.79, 11.8], [-0.0, 2.53, 13.59], [1.26, 3.81, 15.38], [0.06, 2.52, 17.08], [0.0, 5.05, 6.55], [-1.26, 1.26, 8.27], [0.0, 5.05, 10.05], [-1.26, 1.26, 11.8], [-0.0, 5.05, 13.59], [-1.29, 1.27, 15.37], [0.0, 5.05, 17.43], [-3.79, 3.88, 29.13], [-1.27, 2.62, 27.17], [-3.79, 3.88, 25.22], [-1.27, 2.62, 23.34], [-3.8, 3.88, 21.53], [-1.27, 2.64, 19.54], [-0.0, 5.14, 29.13], [-2.53, 6.41, 27.17], [-0.01, 5.15, 25.22], [-2.53, 6.41, 23.34], [-0.0, 5.15, 21.49], [-2.53, 6.4, 19.54]], "largest_force_eV_per_A": 0.011}, "run_times": ["structure search with the learned potential PET-MAD and D3 (47 atoms): 75 s on 16 vCPUs (AMD EPYC).", "r²SCAN+rVV10 relaxation of a slab in our DFT code, 5 runs (12 to 47 atoms): 31 to 170 s each on 16 vCPUs (AMD EPYC, Intel Xeon).", "r²SCAN+rVV10 single point of a slab in our DFT code, 5 runs (12 to 47 atoms): 7 to 143 s each on 16 vCPUs (AMD EPYC)."]}